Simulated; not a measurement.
{"reaction": "Bi(CF3)3 → Bi(CF3)2 + CF3", "what": "Loss of CF3 from tris(trifluoromethyl)bismuth as a radical, in the gas", "ligands": {"CF3": "trifluoromethyl"}, "about": "Each species is calculated as one uncharged molecule in vacuum, in its lowest form found, whatever its form in a real solid, liquid or vapour. Molecules are chosen to fill series, and some have never been made.", "series": ["Loss of CF3 from M(CF3)3 as a radical, in the gas", "Loss of X from BiX3 as a radical, in the gas", "Loss of CF3 from Bi(CF3)Z2 as a radical, in the gas"], "method": {"program": "The DFT code, in Gaussian basis sets, with all electrons and scalar relativity (X2C).", "structures": "Shapes, conformers and spins were searched with the learned potential OrbMol-v2. The lowest few of each spin were then relaxed in PBE0-D3(BJ), which also gave the harmonic vibrations. That used x2c-TZVPPall on C and H, and the energies' basis on other atoms.", "energies": "Single points on those structures, each with a search for lower electronic states, in x2c-TZVPPall (quadruple zeta from K on) with added diffuse functions, and with no counterpoise correction. Open shells are unrestricted, and so is a singlet where that lowers it. Each species has the spin that is lowest in ωB97M-V, which is the main method. ωB97M(2) is a double hybrid.", "CCSD(T)": "On restricted Hartree–Fock orbitals, in x2c-TZVPPall, plus MP2's change on going to x2c-QZVPPall with added diffuse functions. Hf to Hg instead have cc-pwCVTZ-PP and cc-pwCVQZ-PP, with core potentials. The valence is correlated, with any shells just under it, and the rest is frozen. It isn't extrapolated to a complete basis.", "thermal_terms": "An ideal gas at 1 bar, of rigid rotors with PBE0-D3(BJ)'s unscaled harmonic vibrations. The entropy of modes under about 100 cm⁻¹ is damped by Grimme's formula. Only one conformer counts, so entropies and free energies of floppy molecules are rough. All the methods share these terms, and the spin–orbit shift.", "charges_and_bond_orders": "Intrinsic charges and spin populations come from the DFT code's own form of intrinsic atomic orbitals, and bond orders are Wiberg–Mayer indices in similar orbitals.", "spin_orbit_coupling": "Its shift is that of self-consistent two-component PBE0, in a triple-zeta basis with spin–orbit core potentials on heavy atoms. A light degenerate radical has its first-order lowering instead, and a free F, Cl or Br atom has its hydride's shift plus that lowering (an atom's from the DFT code's built-in PBE atom)."}, "check_against_measurements": "This reaction counts as unchecked, as the check had too few cases like it. On 36 measured main-group bond enthalpies (nearly all to H, halogens or alkyls, and none of them to Ga or In), ωB97M-V is off by a mean of 10 kJ/mol (3.1%), and passes the marks that were set beforehand.", "check_of_the_search": "Of 139 random reactions that were searched again, with 2.5 times the effort and other random starts, 0 of 263 species and 2 of 32 saddles came out over 4 kJ/mol lower. The largest fall in a barrier was 41 kJ/mol (13%). The reaction enthalpies moved by a mean of 0.1 kJ/mol (0.04%). That leaves out 1 whose repeat hadn't ended.", "products_less_reactants": {"enthalpy_at_298_K_kJ_per_mol": {"ωB97M-V": 198.8, "PBE0-D3(BJ)": 185.8, "r²SCAN-D4": 183.3, "ωB97M(2)": 199.4, "CCSD(T)": 196.9}, "agreement": "The 5 values agree on its sign. They span 16 kJ/mol, or 8% of ωB97M-V's.", "its_parts_kJ_per_mol": {"ωB97M-V electronic energy": 213.5, "spin–orbit shift": -9.6, "PBE0-D3(BJ) zero-point energy": -4.4, "heating to 298 K": -0.6}, "PBE0-D3(BJ)_entropy_at_298_K_J_per_mol_K": 191, "ωB97M-V_Gibbs_energy_at_1_bar_kJ_per_mol": {"298 K": 142, "500 K": 101, "700 K": 61}, "D3(BJ)_dispersion's_part_of_PBE0's_value_kJ_per_mol": 9.7}, "the_broken_bond_in_PBE0-D3(BJ)": {"ligand": "CF3", "distances_Å": {"Bi–C": 2.316}, "bond_order": 0.83, "relaxed_force_constant_N_per_m": 164, "ligand's_intrinsic_charge_e": -0.22, "ligand's_Bader_charge_e": -0.36, "electronic_energy_to_part_the_unrelaxed_fragments_kJ_per_mol": 215, "their_relaxation_afterwards_kJ_per_mol": {"the rest": -2, "the ligand": -13}}, "ceilings_on_the_rate": {"method": "A rough ceiling, as no path was searched: the equilibrium constant, times the rate at which the two products would rejoin if every collision of hard spheres 5 Å across did so, and at most kT/h. A barrier to rejoining, a change of spin or the need to line up makes the real rate lower, perhaps by powers of ten. It's the forward rate alone, in the high-pressure limit, so a small molecule at a reactor's pressure can be far slower, and a surface far faster. The rates aren't checked against measurements, and an error of 10 kJ/mol changes one 8-fold at 300 °C. The methods share their entropies, whose error can be tenfold too, and isn't in the spread.", "200 °C": {"log10_of_the_rate_per_s": {"ωB97M-V": -2.1, "PBE0-D3(BJ)": -0.6, "r²SCAN-D4": -0.4, "ωB97M(2)": -2.1, "CCSD(T)": -1.9}, "spread_across_methods_in_powers_of_ten": 1.8, "in_ωB97M-V": {"set_by": "the products' parting", "ΔH_kJ_per_mol": 196, "log10_of_the_prefactor_of_exp(−ΔH/RT)_per_s": 19.6}}, "300 °C": {"log10_of_the_rate_per_s": {"ωB97M-V": 1.8, "PBE0-D3(BJ)": 3.0, "r²SCAN-D4": 3.2, "ωB97M(2)": 1.7, "CCSD(T)": 1.9}, "spread_across_methods_in_powers_of_ten": 1.5, "in_ωB97M-V": {"set_by": "the products' parting", "ΔH_kJ_per_mol": 195, "log10_of_the_prefactor_of_exp(−ΔH/RT)_per_s": 19.5}}, "400 °C": {"log10_of_the_rate_per_s": {"ωB97M-V": 4.5, "PBE0-D3(BJ)": 5.5, "r²SCAN-D4": 5.7, "ωB97M(2)": 4.4, "CCSD(T)": 4.6}, "spread_across_methods_in_powers_of_ten": 1.2, "in_ωB97M-V": {"set_by": "the products' parting", "ΔH_kJ_per_mol": 193, "log10_of_the_prefactor_of_exp(−ΔH/RT)_per_s": 19.4}}}, "species": [{"species": "Bi(CF3)3", "name": "tris(trifluoromethyl)bismuth", "formula": "C3BiF9", "spin": "singlet", "starts_relaxed": {"by the learned potential": 16, "by DFT, until clearly higher": 3}, "in_PBE0-D3(BJ)": {"bonds_to_the_centre": [{"ligand": "CF3", "count": 3, "distances_Å": {"Bi–C": 2.316}, "bond_order": 0.83, "relaxed_force_constant_N_per_m": 164, "ligand's_intrinsic_charge_e": -0.22}], "angles_degrees": {"C–Bi–C": [92]}, "centre's_charge_e": {"intrinsic": 0.66, "Bader": 1.09}, "dipole_moment_D": 3.1, "highest_filled_level_eV": -8.59, "orbital_gap_eV": 6.76, "zero_point_energy_kJ_per_mol": 106.3, "entropy_at_298_K_J_per_mol_K": 505, "strongest_harmonic_infrared_bands_[cm⁻¹,km/mol]": [[730, 35], [1097, 853], [1144, 750], [1166, 259], [1209, 576]], "atoms_Å": "Bi 0.000 0.000 0.000; F -2.278 0.161 2.120; C -1.012 -0.243 2.068; F -0.977 -1.530 2.442; F -0.324 0.459 2.982; F -0.908 2.344 -1.700; C -1.283 1.860 -0.506; F -2.593 1.635 -0.556; F -1.066 2.821 0.402; F -1.047 -2.686 -0.946; C -1.516 -1.430 -1.008; F -2.730 -1.427 -0.464; F -1.646 -1.115 -2.304"}}, {"species": "Bi(CF3)2", "name": "bis(trifluoromethyl)bismuth", "formula": "C2BiF6", "spin": "doublet", "⟨S²⟩_in_ωB97M-V": 0.753, "starts_relaxed": {"by the learned potential": 16, "by DFT, until clearly higher": 3}, "in_PBE0-D3(BJ)": {"bonds_to_the_centre": [{"ligand": "CF3", "count": 2, "distances_Å": {"Bi–C": 2.315}, "bond_order": 0.85, "relaxed_force_constant_N_per_m": 164, "ligand's_intrinsic_charge_e": -0.24}], "angles_degrees": {"C–Bi–C": [91]}, "centre's_charge_e": {"intrinsic": 0.48, "Bader": 0.79}, "centre's_intrinsic_spin_population": 1.03, "dipole_moment_D": 3.2, "highest_filled_level_eV": -6.93, "orbital_gap_eV": 3.14, "zero_point_energy_kJ_per_mol": 69.6, "entropy_at_298_K_J_per_mol_K": 431, "strongest_harmonic_infrared_bands_[cm⁻¹,km/mol]": [[727, 20], [1098, 613], [1119, 147], [1154, 432], [1164, 496]], "atoms_Å": "Bi 0.000 0.000 0.000; F 0.777 0.301 -2.920; C 0.921 1.077 -1.830; F 0.325 2.245 -2.095; F 2.229 1.319 -1.686; F 2.104 1.680 1.511; C 0.769 1.660 1.417; F 0.376 2.884 1.048; F 0.287 1.445 2.654"}}, {"species": "CF3", "name": "trifluoromethyl radical", "formula": "CF3", "smiles": "F[C](F)F", "spin": "doublet", "⟨S²⟩_in_ωB97M-V": 0.752}], "run_times": ["search over shapes, conformers and spins, with the learned potential OrbMol-v2, 3 runs (4 to 13 atoms): 13 to 30 s each on 4 vCPUs (AMD EPYC).", "PBE0-D3(BJ) relaxations and vibrations, in the DFT code, 2 runs (9 to 13 atoms): 632 to 760 s each on 8 vCPUs (AMD EPYC).", "single points in four functionals, with PBE0's charges and bond orders, in the DFT code, 2 runs (9 to 13 atoms): 79 to 172 s each on 8 vCPUs (AMD EPYC).", "PBE0-D3(BJ) relaxations and vibrations, in the DFT code (4 atoms): 25 s on 4 vCPUs (AMD EPYC).", "single points in four functionals, with PBE0's charges and bond orders, in the DFT code (4 atoms): 10 s on 4 vCPUs (AMD EPYC).", "PBE0 single points without and with spin–orbit coupling, in the DFT code (13 atoms): 21 s on 8 vCPUs (AMD EPYC).", "CCSD(T) in a triple-zeta basis, and MP2 in a quadruple-zeta one, in the DFT code (13 atoms): 28 s on one H200.", "PBE0 single points without and with spin–orbit coupling, in the DFT code, 2 runs (4 to 9 atoms): 5 to 68 s each on 4 vCPUs (AMD EPYC).", "CCSD(T) in a triple-zeta basis, and MP2 in a quadruple-zeta one, in the DFT code, in which at least one calculation stopped for want of memory (9 atoms): 69 s on 16 vCPUs (AMD EPYC).", "CCSD(T) in a triple-zeta basis, and MP2 in a quadruple-zeta one, in the DFT code (9 atoms): 531 s on 32 vCPUs (AMD EPYC).", "CCSD(T) in a triple-zeta basis, and MP2 in a quadruple-zeta one, in the DFT code (4 atoms): 17 s on 4 vCPUs (AMD EPYC).", "PBE0-D3(BJ) single points of the two unrelaxed fragments, in the DFT code (9 atoms): 12 s on 8 vCPUs (AMD EPYC)."]}